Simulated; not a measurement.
{"material": "amorphous SiO₂/largely crystalline HfO₂ with an oxide layer of 50% Mo and 50% Y", "family": "dipole layers between amorphous silica and largely crystalline hafnia", "design": {"dopant": "Y", "codopant": "Mo", "share": 50}, "added_cations_1e14_per_cm2": {"Mo": 3.63, "Y": 3.63}, "method": "Learned potentials made this structure. NEP89 quenched the two films, and PET-MAD relaxed them, and then, with every mass set to 25 u, melted the middle of the stack at 5000 K, held it at 3200 K for 4.5 ps, cooled it to 1400 K in 9 ps and then to 100 K, and relaxed it. r²SCAN at 500 eV (PAW, Γ point, dipole correction) then relaxed it for up to 12 steps, towards 0.12 eV/Å. Atoms tagged 0 stayed where the potentials put them, and those tagged 2 moved as one body. The undoped stacks' and crystalline oxides' values were calculated beforehand in the DFT code, with the same PAW files. A threshold shift is the vacuum step of a blank, which is the same stack with a layer of HfO₂, less this stack's.", "check_against_measurements": "This method missed its check: for six elements, differences between mean shifts were 0.32 V off, where 0.25 was allowed and predicting no change gives 0.44. That supports a large change's direction, and not its size. The other quantities are unchecked. No measured shift was compared for Mo. Measured with Y alone, in other stacks: −0.14 V for 0.1 nm of its oxide, and −0.22 V for 0.7 nm (Zheng et al., IEEE Transactions on Electron Devices, 2022).", "limits": "There is no silicon channel, gate metal or fixed charge, and the layer was put at the interface by hand. The potentials have no explicit long-range electrostatics. PET-MAD's energies favour large dipoles more than r²SCAN's do, so it probably exaggerates differences between layers. The slab's free faces can set its gap. The melt's height is fixed by an assumed volume for each oxide, which the added thickness mostly repeats.", "note": "This is one small glass. Its step scatters from glass to glass by 0.6 to 1.2 V, depending on the layer, so only the mean of many is a prediction. A state's shares are as the DFT code divides it among the atoms, and another division would give other shares.", "zero_of_the_shifts": "The blank only adds HfO₂ to HfO₂, which should shift nothing, yet its vacuum step lies 0.26 ± 0.05 V from that of the stack with no layer, for an unknown cause. So the zero of these shifts is unsure by about that much, and those from the blank were mostly more negative than the measured ones. This layer's mean shift is negative from the blank and positive from the stack with no layer, so the calculation doesn't show which way it moves a threshold.", "threshold_shift_of_all_cells_V": {"mean": -0.226, "standard_error": 0.074, "cells": 128, "mean_from_the_stack_with_no_layer": 0.039}, "r2SCAN": {"vacuum_step_hafnia_less_silica_eV": -0.698, "slab_gap_eV": 3.115, "highest_filled_state_shares": {"O": 0.96, "Si": 0.0, "Hf": 0.03, "Mo": 0.0, "Y": 0.01}, "lowest_empty_state_shares": {"O": 0.41, "Si": 0.01, "Hf": 0.0, "Mo": 0.57, "Y": 0.01}, "threshold_shift_V": -0.894, "largest_force_left_eV_per_angstrom": 0.533, "dopants": {"Mo": {"effective_coordination_number": 3.63, "oxygen_bond_angstrom": 1.769, "share_of_its_oxygens_on_Si": 0.19, "share_of_its_oxygens_on_Hf": 0.25}, "Y": {"effective_coordination_number": 5.58, "oxygen_bond_angstrom": 2.259, "share_of_its_oxygens_on_Si": 0.12, "share_of_its_oxygens_on_Hf": 0.65}}, "Si_O_Si_bridges": 46, "oxygens_on_one_Si": 4, "O_O_bonds": 0}, "structure_from_the_learned_potentials": {"cell_angstrom": [10.5, 10.5, 30.0], "elements": "O O O Si O Si O Si O O O Si Si O Si O Si O O Si O O O Si Si O O O Si Si O Si O Si O Si O Si O Si O O Si O Si O O O O Si O O O O O O O O O O Si O Si O Si O O O O O Si O O O O O Hf O Hf Hf Hf Hf O O O O Hf O O Hf O O Hf O O Hf O O Hf O O O Hf O O O O Hf O Hf Hf O O O Hf O Hf O Hf O Hf O O Hf O O O O O O O O O O Hf Hf O Hf O Hf O O Hf O Mo O O O O O Y Y O Mo O O O O O O O O O Mo Y O Y Mo O O", "tags": "00010110010111000001011011011100011010101001101101001010110000110101000111112111221121212222221222112111212122122211121211122221211211212212211211111111111111111111111111", "positions_angstrom": [[5.747, 2.725, 7.65], [1.735, 3.892, 5.682], [0.318, 4.396, 7.828], [6.396, 2.96, 9.119], [6.294, 5.914, 7.51], [4.872, 3.916, 11.604], [1.436, 3.612, 10.085], [0.259, 4.372, 6.201], [9.318, 0.576, 5.42], [9.664, 4.52, 13.006], [5.131, 6.697, 5.414], [9.875, 8.404, 11.194], [0.64, 4.854, 9.352], [1.031, 2.985, 12.71], [8.843, 1.992, 6.08], [10.344, 5.91, 5.797], [7.461, 5.685, 8.612], [9.013, 8.357, 6.06], [1.593, 8.544, 7.784], [6.973, 9.064, 10.862], [6.5, 4.325, 5.459], [5.826, 9.169, 9.696], [10.237, 9.649, 12.218], [5.953, 2.95, 6.061], [1.741, 7.845, 9.246], [6.389, 7.94, 11.907], [3.918, 0.04, 8.647], [9.833, 5.099, 10.334], [9.311, 5.55, 11.841], [4.362, 8.985, 8.984], [9.634, 3.344, 5.59], [9.035, 6.769, 6.262], [1.346, 0.962, 8.452], [1.967, 2.835, 11.399], [8.942, 2.1, 12.169], [6.416, 5.857, 5.881], [0.575, 8.487, 10.139], [2.049, 9.017, 6.301], [7.225, 1.826, 9.899], [10.226, 0.905, 8.483], [6.837, 6.478, 9.853], [4.352, 7.884, 7.753], [3.193, 3.701, 6.41], [1.538, 6.222, 9.273], [6.47, 6.39, 11.424], [0.735, 9.336, 5.444], [3.17, 8.314, 9.89], [5.145, 5.51, 11.72], [9.304, 1.963, 7.649], [8.333, 1.225, 10.921], [8.743, 6.346, 7.834], [9.842, 10.011, 7.756], [2.091, 1.194, 11.311], [4.4, 3.028, 5.496], [7.444, 10.483, 11.521], [3.531, 5.275, 6.891], [5.194, 3.431, 10.099], [5.005, 0.322, 13.143], [7.236, 1.981, 5.745], [2.794, 10.474, 6.409], [9.833, 9.723, 6.156], [7.792, 6.409, 5.306], [9.931, 2.937, 13.195], [10.097, 2.462, 14.693], [3.943, 6.858, 6.517], [9.663, 0.901, 10.015], [7.516, 4.09, 8.929], [9.915, 7.037, 12.055], [2.828, 7.73, 5.703], [3.059, 2.506, 7.532], [2.815, 0.906, 7.761], [3.326, 3.554, 11.909], [5.31, 6.815, 16.536], [5.729, 3.09, 12.721], [3.924, 2.057, 15.014], [7.438, 5.17, 18.932], [0.408, 5.603, 24.263], [6.738, 1.463, 15.031], [9.104, 3.893, 18.976], [0.314, 1.551, 20.6], [2.158, 8.268, 23.158], [7.406, 5.604, 24.263], [0.68, 10.447, 19.461], [5.623, 2.827, 21.015], [7.408, 6.856, 22.68], [5.616, 0.267, 20.736], [9.157, 8.267, 23.161], [5.59, 3.958, 17.116], [7.405, 4.132, 22.876], [5.654, 3.016, 23.165], [0.406, 9.383, 22.876], [9.155, 4.456, 24.69], [7.408, 0.352, 24.269], [7.405, 1.606, 22.688], [9.066, 2.809, 20.896], [0.407, 0.351, 24.27], [5.661, 9.705, 24.691], [2.157, 4.454, 24.693], [2.162, 4.153, 18.63], [2.171, 2.35, 21.118], [7.409, 9.385, 22.872], [5.678, 5.565, 20.734], [7.503, 6.642, 20.454], [1.901, 2.709, 16.87], [5.652, 1.648, 24.642], [3.942, 8.128, 18.918], [2.155, 6.896, 24.631], [0.432, 6.752, 20.568], [5.656, 6.899, 24.633], [3.905, 5.604, 24.261], [5.723, 4.12, 19.308], [3.903, 4.131, 22.873], [9.155, 9.703, 24.694], [9.158, 1.646, 24.642], [2.066, 9.118, 18.595], [9.177, 8.035, 21.032], [5.656, 9.373, 19.222], [2.154, 1.644, 24.644], [9.211, 9.419, 19.254], [5.654, 4.458, 24.687], [3.966, 1.534, 20.6], [0.206, 5.213, 18.025], [9.285, 10.332, 17.374], [2.154, 3.014, 23.168], [0.406, 6.856, 22.678], [3.907, 6.856, 22.678], [2.159, 9.702, 24.689], [9.2, 2.648, 17.394], [9.159, 6.897, 24.635], [0.55, 3.038, 19.27], [2.054, 5.5, 20.186], [0.406, 1.604, 22.686], [9.348, 5.524, 20.452], [2.192, 7.986, 20.995], [9.155, 3.016, 23.167], [3.929, 6.773, 20.43], [3.904, 1.605, 22.686], [5.659, 8.268, 23.159], [4.152, 5.375, 18.73], [3.909, 0.351, 24.269], [3.911, 9.384, 22.875], [9.134, 0.288, 20.815], [7.386, 1.371, 20.619], [0.407, 4.131, 22.876], [1.452, 10.359, 12.535], [0.749, 5.657, 15.145], [0.28, 7.964, 18.963], [4.099, 4.855, 14.91], [7.444, 0.029, 19.099], [1.998, 10.381, 17.058], [3.641, 1.222, 17.246], [2.06, 3.896, 15.042], [2.589, 5.132, 16.884], [5.359, 1.737, 13.988], [5.475, 0.089, 17.525], [3.413, 0.113, 19.33], [3.846, 2.806, 18.968], [7.21, 2.617, 19.005], [1.83, 7.714, 16.975], [7.711, 5.585, 12.034], [2.523, 9.079, 12.552], [8.467, 8.536, 10.407], [1.38, 0.434, 14.142], [4.518, 5.33, 16.599], [0.234, 1.235, 16.5], [9.564, 7.376, 16.46], [7.497, 1.183, 17.227], [0.508, 6.538, 16.691], [7.39, 8.096, 19.082], [5.575, 8.057, 20.987]]}, "structure_after_r2SCAN": {"cell_angstrom": [10.5, 10.5, 30.0], "elements": "O O O Si O Si O Si O O O Si Si O Si O Si O O Si O O O Si Si O O O Si Si O Si O Si O Si O Si O Si O O Si O Si O O O O Si O O O O O O O O O O Si O Si O Si O O O O O Si O O O O O Hf O Hf Hf Hf Hf O O O O Hf O O Hf O O Hf O O Hf O O Hf O O O Hf O O O O Hf O Hf Hf O O O Hf O Hf O Hf O Hf O O Hf O O O O O O O O O O Hf Hf O Hf O Hf O O Hf O Mo O O O O O Y Y O Mo O O O O O O O O O Mo Y O Y Mo O O", "tags": "00010110010111000001011011011100011010101001101101001010110000110101000111112111221121212222221222112111212122122211121211122221211211212212211211111111111111111111111111", "positions_angstrom": [[5.747, 2.725, 7.65], [1.735, 3.892, 5.682], [0.318, 4.396, 7.828], [6.349, 2.997, 9.114], [6.294, 5.914, 7.51], [4.724, 3.979, 11.576], [1.275, 3.612, 10.063], [0.259, 4.372, 6.201], [9.318, 0.576, 5.42], [10.025, 4.606, 12.765], [5.131, 6.697, 5.414], [9.969, 8.573, 11.245], [0.626, 4.911, 9.325], [0.781, 2.505, 12.467], [8.843, 1.992, 6.08], [10.344, 5.91, 5.797], [7.461, 5.685, 8.612], [9.013, 8.357, 6.06], [1.593, 8.544, 7.784], [6.988, 9.078, 10.873], [6.5, 4.325, 5.459], [5.852, 9.146, 9.686], [10.425, 9.828, 12.192], [5.953, 2.95, 6.061], [1.76, 7.857, 9.25], [6.426, 7.945, 11.911], [3.918, 0.04, 8.647], [9.806, 5.31, 10.23], [9.39, 5.717, 11.765], [4.377, 8.99, 8.987], [9.634, 3.344, 5.59], [9.035, 6.769, 6.262], [1.346, 0.962, 8.452], [1.893, 2.748, 11.282], [8.63, 2.355, 11.947], [6.416, 5.857, 5.881], [0.584, 8.498, 10.11], [2.049, 9.017, 6.301], [7.106, 1.741, 9.742], [10.226, 0.905, 8.483], [6.883, 6.466, 9.879], [4.352, 7.884, 7.753], [3.193, 3.701, 6.41], [1.59, 6.227, 9.245], [6.515, 6.387, 11.456], [0.735, 9.336, 5.444], [3.192, 8.314, 9.886], [5.169, 5.536, 11.735], [9.304, 1.963, 7.649], [8.212, 1.253, 10.811], [8.743, 6.346, 7.834], [9.842, 10.011, 7.756], [2.275, 1.176, 11.066], [4.4, 3.028, 5.496], [7.366, 10.538, 11.514], [3.531, 5.275, 6.891], [5.164, 3.49, 10.096], [4.094, 0.552, 12.988], [7.236, 1.981, 5.745], [2.794, 10.474, 6.409], [9.833, 9.723, 6.156], [7.792, 6.409, 5.306], [9.777, 2.948, 12.93], [9.657, 2.747, 14.496], [3.943, 6.858, 6.517], [9.598, 0.924, 9.995], [7.516, 4.09, 8.929], [9.977, 7.18, 12.1], [2.828, 7.73, 5.703], [3.059, 2.506, 7.532], [2.815, 0.906, 7.761], [3.147, 3.659, 11.785], [3.979, 7.3, 16.364], [5.476, 3.126, 12.734], [3.641, 2.377, 15.045], [6.176, 5.568, 18.771], [-0.874, 6.01, 24.092], [6.219, 1.224, 14.811], [7.805, 4.32, 18.807], [-0.946, 1.933, 20.435], [0.877, 8.674, 22.987], [6.124, 6.01, 24.092], [-0.509, 10.732, 19.513], [4.348, 3.241, 20.841], [6.126, 7.263, 22.508], [4.354, 0.695, 20.606], [7.875, 8.674, 22.99], [4.295, 4.514, 16.958], [6.123, 4.539, 22.704], [4.372, 3.423, 22.994], [-0.876, 9.789, 22.704], [7.873, 4.862, 24.519], [6.126, 0.758, 24.098], [6.123, 2.012, 22.516], [7.844, 3.219, 20.679], [-0.875, 0.757, 24.098], [4.38, 10.111, 24.519], [0.875, 4.86, 24.521], [0.92, 4.585, 18.466], [0.886, 2.805, 20.902], [6.128, 9.791, 22.7], [4.404, 5.972, 20.553], [6.222, 7.036, 20.302], [0.9, 3.327, 16.67], [4.37, 2.055, 24.47], [2.636, 8.499, 18.733], [0.873, 7.303, 24.459], [-0.836, 7.086, 20.423], [4.375, 7.306, 24.461], [2.624, 6.01, 24.09], [4.45, 4.526, 19.133], [2.621, 4.537, 22.701], [7.873, 10.109, 24.522], [7.876, 2.053, 24.47], [0.817, 9.574, 18.454], [7.92, 8.425, 20.869], [4.334, 9.809, 19.089], [0.872, 2.05, 24.472], [7.934, 9.793, 19.176], [4.372, 4.865, 24.516], [2.7, 1.954, 20.431], [-1.1, 5.663, 18.036], [8.177, 10.911, 17.436], [0.873, 3.42, 22.996], [-0.876, 7.262, 22.506], [2.625, 7.263, 22.506], [0.877, 10.108, 24.517], [7.803, 3.244, 17.082], [7.877, 7.304, 24.464], [-0.692, 3.193, 18.838], [0.769, 5.83, 20.106], [-0.875, 2.01, 22.514], [8.042, 5.903, 20.348], [0.914, 8.362, 20.824], [7.873, 3.422, 22.995], [2.638, 7.185, 20.284], [2.622, 2.011, 22.514], [4.378, 8.674, 22.987], [2.832, 5.759, 18.606], [2.627, 0.758, 24.097], [2.629, 9.79, 22.703], [7.864, 0.701, 20.675], [6.11, 1.772, 20.461], [-0.875, 4.537, 22.704], [1.744, 10.424, 12.513], [-0.926, 6.236, 15.244], [-0.958, 8.3, 18.81], [2.675, 5.352, 14.81], [6.168, 0.38, 18.985], [0.737, 10.996, 17.04], [2.509, 1.678, 16.998], [0.588, 4.721, 15.007], [1.206, 5.846, 16.846], [4.84, 1.804, 13.908], [4.272, 0.48, 17.355], [2.269, 0.478, 19.17], [2.622, 3.2, 18.791], [5.935, 3.004, 18.837], [0.342, 8.385, 16.731], [7.805, 5.625, 12.072], [2.573, 8.98, 12.509], [8.526, 8.637, 10.486], [1.702, 0.45, 14.118], [3.162, 5.835, 16.477], [-0.919, 1.969, 16.686], [8.044, 7.949, 16.67], [6.301, 1.518, 17.108], [-0.966, 7.164, 16.787], [6.115, 8.48, 18.95], [4.259, 8.474, 20.818]]}, "run_times": ["melt and quench of 2 cells with the learned potential PET-MAD, 64 runs (170 atoms): 2,051 to 5,493 s each on 4 vCPUs (AMD EPYC, Intel Xeon).", "r²SCAN relaxation, 128 runs (170 atoms): 131 to 1,350 s each on 16 vCPUs (AMD EPYC, Intel Xeon).", "HSE06 single point, 4 runs (170 atoms): 487 to 845 s each on 16 vCPUs (AMD EPYC, Intel Xeon)."]}